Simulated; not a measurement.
{"property": "hyperfine couplings of a paramagnetic defect, as ESR and ENDOR would see them", "host": "zinc-blende GaP", "formula": "GaP", "defect": "Mn on a site of Ga", "symbol": "Mn_Ga", "charge": 0, "spin_S": "2", "method": "Every coupling is calculated by DFT, and not measured, in the plane-wave PAW program VASP 6.6.1 (a patched build), with the tensors as in Szász, Hornos, Marsman and Gali (Phys. Rev. B 88, 075202). Each is under its method's name: the screened hybrid HSE06; DD-PBE0, an unscreened hybrid with a share of 1/ε∞ = 0.107 of exact exchange (with ε∞ from r²SCAN in our DFT code); the meta-GGA r²SCAN; or the GGA PBEsol. With less exact exchange a trapped carrier tends to spread further. The cell has 216 sites, on r²SCAN's lattice from our DFT code, with one mean-value k-point, a cutoff of 400 eV and the PAW files Ga_GW, Mn_pv and P_GW. The starting structure and the spin came from an earlier search over sites, shapes and spins, in r²SCAN and HSE06 in our DFT code. HSE06 relaxed it at that spin, aiming at forces under 0.05 eV/Å. Each method was then made self-consistent at that one structure and spin, from HSE06's orbitals. To show the one k-point's error, which is probably smaller in the hybrids, PBEsol was also run on a 2×2×2 Monkhorst–Pack mesh. The contact term includes VASP's perturbative term for the core's polarisation at Mn, which VASP finds with a GGA's potential in every method. It leaves out the frozen core's polarisation at Ga and P. No quadrupole coupling is given for Ga, as the field gradient there depends too much on the PAW file or on spin–orbit coupling. No zero-field splitting is given, since this method can't give one for spins on heavier atoms or on separate anions. The calculation is scalar-relativistic, with no spin–orbit coupling, and so has no g shift and no orbital term. It has no vibrations either. Nuclear spins, moments and abundances are from EasySpin's table, after Stone (IAEA INDC(NDS)-0658 and 0650).", "lab_check": "For transition-metal guests' own nuclei, the method missed its check against 28 measured couplings: HSE06's median error in a coupling's size was 39%, with 8 within 30%. DD-PBE0's was 39%, r²SCAN's 51% and PBEsol's 48%. Even the 16 d³ and d⁵ ions of V to Fe, which have little orbital moment, were all too small in size in HSE06, by 30 to 57%. The 5 d⁷ and d⁸ ions of Co, Ni and Cu, whose orbital term is left out, were all too large, by 15 to 216%. For nuclei other than transition-metal guests' own, the method passed its check against 73 measured couplings of 45 centres: HSE06's median error in a coupling's size was 7%, with 65 within 30%. DD-PBE0's was 7%, r²SCAN's 10% and PBEsol's 19%. HSE06's median error in 16 measured quadrupole couplings' sizes was 8%, and 58 of 71 centres had the point group of their source's model. Signs weren't checked, and many of the measured values were read from abstracts or from others' tables. Another 8 measured centres have no finished calculation.", "known_error": "In tests in HSE06 on a few centres, the largest coupling of the atom with the most spin changed by up to 7% in a cell twice as large (5 centres, in SiC, AlN, Si₃N₄ and HfO₂), by up to 3% with a higher cutoff and finer grids (9 centres), and by under 1% when relaxed further (10). In the first two of those tests, weaker couplings changed by up to 11% and 6%. All of those were at the Γ point. For five more centres in smaller cells of InGaZnO₄, In₂O₃ and ZnO, three of them at a mean-value point, the higher cutoff and finer grids changed none by over 4%. In narrower gaps the spin reaches further, and the errors are larger: for Se⁺ in Si, in PBEsol, 512 sites on a mesh changed the nearest Si's coupling by about 20%, and a weaker one by over a factor of two. Each PAW file was tested on a few small radicals or free ions, against all-electron X2C in PySCF in the same functional, with the coupling's operator by our own code. Each isotope below has VASP's error in a for the worst test with s-like spin, and for the worst with pure p or d spin, whose a comes from polarisation alone, where there was such a test. Those errors are percentages of the all-electron HSE06 value, and a positive one lies on the side away from zero. With p or d spin, much of r²SCAN's and PBEsol's difference from HSE06 in a is this error in the core's treatment, so b and the atoms' spins compare the functionals more fairly. The field gradients weren't tested in that way. Quadrupole couplings of B, Zn, Ga, Ge and In may be somewhat off. Searching 47 defects again, with three times the random moves, found a state that was over 0.1 eV lower at 5 of their 154 stable charges (3%), all in oxides.", "definitions": "Couplings are for H = S·A·I, with the state's whole spin S, and include the sign of the isotope's magnetic moment. The isotropic part a is the contact term. The axial part b is half of the dipolar principal value of largest size, so an axial tensor has a + 2b along its axis and a − b across it. At g = 2, 28.0 MHz splits a line by 1 mT. Vzz is the electric field gradient's principal value of largest size, and η is |Vxx − Vyy|/|Vzz|. In the methods other than HSE06, b and Vzz are from the principal values whose axes lie nearest to HSE06's. An atom's spin is the net spin, in electrons, of all the space that is nearer to it than to any other atom, so a vacancy's is shared among its neighbours. The parts by angular momentum are those within its PAW sphere, which misses much of a diffuse orbital and can take in some of a neighbour's. Places are in Å from the defect's middle. They and the axes are in the Cartesian frame of the primitive cell below. A small v is a vacancy.", "notes": ["Spin lies in the d shell of Mn. Except in high-spin d⁵ and octahedral d³, the missing orbital term can change its couplings by up to a factor of three, or even their sign."], "structure_in_HSE06": {"in_words": "One Mn lies on a 4-fold site of Ga, with 4 P at 2.40 to 2.42 Å.", "atoms_as_element_x_y_z_spin": ["Mn 0.00 0.00 0.00 4.44", "P 1.35 1.37 1.44 -0.03", "P -1.40 1.38 -1.37 -0.03", "P 1.34 -1.44 -1.37 -0.03", "P -1.37 -1.41 1.41 -0.19"]}, "spin_on_all_atoms_by_element": {"HSE06": {"Ga": 0.1, "Mn": 4.44, "P": -0.54}, "DD-PBE0": {"Ga": 0.13, "Mn": 4.22, "P": -0.35}, "r²SCAN": {"Ga": 0.14, "Mn": 4.23, "P": -0.37}, "PBEsol": {"Ga": 0.17, "Mn": 3.95, "P": -0.13}, "PBEsol on the mesh": {"Ga": 0.17, "Mn": 3.95, "P": -0.12}}, "isotopes": {"⁵⁵Mn": {"I": "5/2", "γ/2π_MHz/T": 10.529, "Q_barn": 0.33, "natural_abundance_percent": 100.0, "tests_on_radicals": {"with pure d spin": {"all_electron_a_in_HSE06_MHz": -291, "VASP's_error_percent": {"HSE06": -9, "r²SCAN": 13, "PBEsol": 0}}}}, "³¹P": {"I": "1/2", "γ/2π_MHz/T": 17.251, "natural_abundance_percent": 100.0, "tests_on_radicals": {"with s-like spin": {"all_electron_a_in_HSE06_MHz": 1159, "VASP's_error_percent": {"HSE06": 2, "r²SCAN": -4, "PBEsol": 3}}, "with pure p spin": {"all_electron_a_in_HSE06_MHz": 131, "VASP's_error_percent": {"HSE06": 14, "r²SCAN": -21, "PBEsol": 31}}, "VASP's_error_in_b_in_HSE06_percent": -1}}, "⁶⁹Ga": {"I": "3/2", "γ/2π_MHz/T": 10.248, "Q_barn": 0.171, "natural_abundance_percent": 60.108, "tests_on_radicals": {"with s-like spin": {"all_electron_a_in_HSE06_MHz": 1783, "VASP's_error_percent": {"HSE06": 1, "r²SCAN": -4, "PBEsol": 1}}, "with pure p spin": {"all_electron_a_in_HSE06_MHz": -310, "VASP's_error_percent": {"HSE06": 6, "r²SCAN": 39, "PBEsol": 2}}, "VASP's_error_in_b_in_HSE06_percent": 3}}}, "about_the_shells": "No symmetry was imposed on the runs. The approximate point group has those of the crystal's operations that keep the nearby atoms within 0.07 Å (0.2 Å in a flexible network, if its bonds match), and the main spins and their couplings within 15%, in HSE06 or on a mesh if one was run. Spins and tensors are averaged over it, since the supercell and its k-point often have less symmetry than the defect. Where they split like nuclei by more than that, the group found is too low. A shell is the nuclei of one element that lie about as far from the defect's middle and whose principal values match within about 5% of the largest, by symmetry or by chance. Its values are their mean, and its place, neighbours and axis are those of one of them. Only the defect's own atoms, those with the most spin and the most strongly coupled are given, and none that lies nearly as close to the defect's image in the next cell. The values are for one frozen structure, whose spin can be gathered on fewer atoms than ESR finds. A real centre that hops or tunnels between like distortions shows their average, and one on another of the host's sites may differ.", "approximate_point_group": "C3v", "shells": [{"nucleus": "⁵⁵Mn", "count": 1, "role": "the defect's own and the one with the most spin in HSE06", "caution": "Some of these results are doubtful; see the notes after them.", "place_Å": "0.00 0.00 0.00", "neighbours": "4 P at 2.40 to 2.42 Å", "spin_on_each_atom": {"HSE06": 4.439, "DD-PBE0": 4.216, "r²SCAN": 4.229, "PBEsol": 3.952, "PBEsol on the mesh": 3.949}, "spin_in_its_sphere_in_HSE06": {"s": 0.038, "p": 0.053, "d": 4.089}, "isotropic_a_MHz": {"HSE06": -74.4, "DD-PBE0": -64.9, "r²SCAN": -25.9, "PBEsol": -56.3, "PBEsol on the mesh": -56.2}, "core's_part_of_a_in_HSE06_MHz": -267, "axial_b_MHz": {"HSE06": -8.21, "DD-PBE0": -8.56, "r²SCAN": -8.28, "PBEsol": -8.74, "PBEsol on the mesh": -4.87}, "principal_values_in_HSE06_MHz": [-90.8, -66.1, -66.1], "axis_of_b_in_HSE06": "-0.58 -0.58 0.58", "quadrupole_coupling_eQVzz/h_MHz": {"HSE06": 41.9, "DD-PBE0": 41.0, "r²SCAN": 39.9, "PBEsol": 38.3, "PBEsol on the mesh": 24.7}, "η_in_HSE06": 0.0, "notes_on_the_results": {"caution": ["Between the one k-point and the mesh, PBEsol differs by over a third in this shell's quadrupole coupling, so every method is rough there."]}}, {"nucleus": "³¹P", "count": 1, "caution": "Some of these results are doubtful; see the notes after them.", "place_Å": "-1.37 -1.41 1.41", "from_the_nearest_atom_with_the_most_spin_Å": 2.42, "neighbours": "3 Ga at 2.35 to 2.37 Å and 1 Mn at 2.42 Å", "spin_on_each_atom": {"HSE06": -0.186, "DD-PBE0": -0.129, "r²SCAN": -0.126, "PBEsol": -0.067, "PBEsol on the mesh": -0.04}, "spin_in_its_sphere_in_HSE06": {"s": -0.007, "p": -0.135, "d": 0.008}, "isotropic_a_MHz": {"HSE06": -22.1, "DD-PBE0": -15.3, "r²SCAN": -21.2, "PBEsol": -14.1, "PBEsol on the mesh": -8.7}, "axial_b_MHz": {"HSE06": -19.1, "DD-PBE0": -14.5, "r²SCAN": -13.5, "PBEsol": -9.71, "PBEsol on the mesh": -6.53}, "principal_values_in_HSE06_MHz": [-60.4, -2.94, -2.94], "axis_of_b_in_HSE06": "-0.58 -0.58 0.58", "notes_on_the_results": {"caution": ["Between the one k-point and the mesh, PBEsol differs by over a third in this shell's largest hyperfine coupling, so every method is rough there."]}}, {"nucleus": "⁶⁹Ga", "count": 3, "place_Å": "-2.72 -2.74 -0.01", "from_the_nearest_atom_with_the_most_spin_Å": 3.86, "neighbours": "4 P at 2.36 to 2.37 Å", "spin_on_each_atom": {"HSE06": 0.009, "DD-PBE0": 0.011, "r²SCAN": 0.012, "PBEsol": 0.013, "PBEsol on the mesh": 0.013}, "spin_in_its_sphere_in_HSE06": {"s": 0.006, "p": 0.007, "d": -0.004}, "isotropic_a_MHz": {"HSE06": 21.0, "DD-PBE0": 20.4, "r²SCAN": 21.1, "PBEsol": 20.9, "PBEsol on the mesh": 19.6}, "axial_b_MHz": {"HSE06": 0.7, "DD-PBE0": 0.83, "r²SCAN": 0.96, "PBEsol": 0.97, "PBEsol on the mesh": 0.88}, "principal_values_in_HSE06_MHz": [22.4, 20.4, 20.2], "axis_of_b_in_HSE06": "0.47 0.47 0.75"}, {"nucleus": "⁶⁹Ga", "count": 6, "place_Å": "0.00 -2.76 -2.74", "from_the_nearest_atom_with_the_most_spin_Å": 3.9, "neighbours": "4 P at 2.33 to 2.36 Å", "spin_on_each_atom": {"HSE06": 0.013, "DD-PBE0": 0.015, "r²SCAN": 0.015, "PBEsol": 0.018, "PBEsol on the mesh": 0.016}, "spin_in_its_sphere_in_HSE06": {"s": 0.004, "p": 0.007, "d": 0.001}, "isotropic_a_MHz": {"HSE06": 16.7, "DD-PBE0": 18.4, "r²SCAN": 18.9, "PBEsol": 20.7, "PBEsol on the mesh": 20.1}, "axial_b_MHz": {"HSE06": 0.88, "DD-PBE0": 0.96, "r²SCAN": 1.03, "PBEsol": 1.07, "PBEsol on the mesh": 0.96}, "principal_values_in_HSE06_MHz": [18.5, 16.0, 15.7], "axis_of_b_in_HSE06": "0.52 0.58 0.63"}, {"nucleus": "⁶⁹Ga", "count": 3, "place_Å": "2.69 2.70 0.02", "from_the_nearest_atom_with_the_most_spin_Å": 3.82, "neighbours": "4 P at 2.36 to 2.37 Å", "spin_on_each_atom": {"HSE06": 0.001, "DD-PBE0": 0.004, "r²SCAN": 0.004, "PBEsol": 0.007, "PBEsol on the mesh": 0.01}, "spin_in_its_sphere_in_HSE06": {"s": 0.004, "p": -0.004, "d": -0.002}, "isotropic_a_MHz": {"HSE06": 14.6, "DD-PBE0": 14.6, "r²SCAN": 14.7, "PBEsol": 14.9, "PBEsol on the mesh": 17.3}, "axial_b_MHz": {"HSE06": -0.37, "DD-PBE0": -0.14, "r²SCAN": -0.09, "PBEsol": 0.19, "PBEsol on the mesh": 0.44}, "principal_values_in_HSE06_MHz": [15.1, 14.8, 13.8], "axis_of_b_in_HSE06": "-0.51 -0.51 0.69"}, {"nucleus": "³¹P", "count": 3, "place_Å": "-1.40 1.38 -1.37", "from_the_nearest_atom_with_the_most_spin_Å": 2.4, "neighbours": "3 Ga at 2.34 to 2.35 Å and 1 Mn at 2.40 Å", "spin_on_each_atom": {"HSE06": -0.026, "DD-PBE0": -0.001, "r²SCAN": -0.002, "PBEsol": 0.029, "PBEsol on the mesh": 0.019}, "spin_in_its_sphere_in_HSE06": {"s": -0.002, "p": -0.043, "d": 0.007}, "isotropic_a_MHz": {"HSE06": -4.72, "DD-PBE0": -0.67, "r²SCAN": -2.3, "PBEsol": -0.76, "PBEsol on the mesh": -2.15}, "axial_b_MHz": {"HSE06": -4.14, "DD-PBE0": -3.35, "r²SCAN": -3.15, "PBEsol": -2.79, "PBEsol on the mesh": -1.52}, "principal_values_in_HSE06_MHz": [-13.0, -0.62, -0.52], "axis_of_b_in_HSE06": "-0.13 -0.70 0.70"}, {"nucleus": "³¹P", "count": 6, "place_Å": "4.09 1.35 4.11", "from_the_nearest_atom_with_the_most_spin_Å": 5.95, "neighbours": "4 Ga at 2.35 to 2.36 Å", "spin_on_each_atom": {"HSE06": 0.004, "DD-PBE0": 0.006, "r²SCAN": 0.006, "PBEsol": 0.009, "PBEsol on the mesh": 0.005}, "spin_in_its_sphere_in_HSE06": {"s": 0.001, "p": 0.001}, "isotropic_a_MHz": {"HSE06": 4.74, "DD-PBE0": 5.81, "r²SCAN": 6.19, "PBEsol": 7.47, "PBEsol on the mesh": 6.51}, "axial_b_MHz": {"HSE06": 0.5, "DD-PBE0": 0.68, "r²SCAN": 0.7, "PBEsol": 0.92, "PBEsol on the mesh": 0.53}, "principal_values_in_HSE06_MHz": [5.75, 4.38, 4.1], "axis_of_b_in_HSE06": "0.52 0.33 0.78"}, {"nucleus": "³¹P", "count": 3, "place_Å": "-1.37 -4.11 4.11", "from_the_nearest_atom_with_the_most_spin_Å": 5.98, "neighbours": "4 Ga at 2.36 Å", "spin_on_each_atom": {"HSE06": -0.026, "DD-PBE0": -0.02, "r²SCAN": -0.02, "PBEsol": -0.013, "PBEsol on the mesh": -0.007}, "spin_in_its_sphere_in_HSE06": {"p": -0.018}, "isotropic_a_MHz": {"HSE06": 0.34, "DD-PBE0": 1.75, "r²SCAN": 0.38, "PBEsol": 3.04, "PBEsol on the mesh": 4.19}, "axial_b_MHz": {"HSE06": -2.75, "DD-PBE0": -2.08, "r²SCAN": -2.0, "PBEsol": -1.38, "PBEsol on the mesh": -0.77}, "principal_values_in_HSE06_MHz": [-5.15, 3.12, 3.06], "axis_of_b_in_HSE06": "-0.42 -0.64 0.64"}], "agreement_between_methods": {"about": "Each is against HSE06. The overlap is 1 − Σ|s − s′|/Σ(|s| + |s′|) over all atoms, and is 1 where their spins are the same. The counts and the mean are over the shells above that have a principal value of 5 MHz or more in HSE06, and the mean is of the changes' sizes, in the principal value whose axis lies nearest to that of HSE06's largest.", "DD-PBE0": {"overlap_of_the_atoms'_spins": 0.95, "shells_with_the_same_sign_of_a": "8 of 8", "same_strongest_shell": true, "mean_change_in_the_largest_principal_value_percent": 21}, "r²SCAN": {"overlap_of_the_atoms'_spins": 0.95, "shells_with_the_same_sign_of_a": "8 of 8", "same_strongest_shell": false, "mean_change_in_the_largest_principal_value_percent": 23}, "PBEsol": {"overlap_of_the_atoms'_spins": 0.9, "shells_with_the_same_sign_of_a": "8 of 8", "same_strongest_shell": true, "mean_change_in_the_largest_principal_value_percent": 39}}, "host_crystal": {"space_group": "F-43m", "primitive_cell_Å": ["2.7260 -2.7260 0.0000", "-2.7260 0.0000 -2.7260", "2.7260 2.7260 0.0000"], "supercell_matrix": [[-3, -6, -3], [-3, 0, 3], [-3, 0, -3]], "nearest_image_Å": 16.4}, "run_times": ["a rough start in PBEsol or PBEsol+U, an HSE06 relaxation, and the couplings in HSE06 and then in the three other methods, and in PBEsol on a mesh, in VASP (216 atoms): 18,705 s on 32 vCPUs (AMD EPYC)."]}